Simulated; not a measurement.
{"material": "amorphous Zn₀.₆Ta₀.₄O₁.₆ on GaN", "family": "amorphous insulators on GaN and silicon carbide", "design": {"channel": "GaN", "host": "Zn", "guest": "Ta", "share": 0.4, "nitrogen": 0}, "what": "one periodic stack of amorphous Zn₀.₆Ta₀.₄O₁.₆ and GaN(0001), with two interfaces", "formula": "Ga120Ta18Zn27H18N120O81", "method": "Quenched from the melt with the learned potential PET-MAD, and partly relaxed in r²SCAN with the channel's inner planes held. The barriers use this stack's line-up, HSE06 edges for the channel, and dielectric-dependent PBE0 edges for the vibrating glass. The channel is two mirrored halves, whose backs are capped with hydrogen and face each other across a gap.", "check_against_measurements": {"summary": "Barriers for holes were compared with 18 photoemission values from three groups, mostly of simple oxides on GaN. A change of insulator within one group's values was 0.63 eV off, against 1.03 eV for predicting no change, but among the metal oxides alone it was hardly better than predicting no change. Barriers for electrons failed the same check (1.6 eV off, no better than no change), and oxynitrides, the interface's own dipole and the other properties are unchecked.", "properties": {"barrier for holes": {"bar": "missed, with an error in a change of 0.63 eV, where 0.5 was allowed and predicting no change gives 1.03", "least_change_taken_as_resolved": "0.65 eV"}}, "failed": {"barrier for electrons": "an error in a change of 1.63 eV, against a bar of 0.50 and 1.60 for predicting no change"}}, "known_limit": "Against 12 measured cases on GaN and SiC, ten of this method's conduction edges were within about 0.8 eV, as often high as low. MgO's was about 3 eV too low, and that of an oxide of Al and Ti 1.5 eV too high. So a change in the barrier for electrons between insulators was no better than predicting none.", "caveats": ["By our own rule, a cell is partly crystallised if its cations' strongest Bragg peak is over half a perfect crystal's. Glassy ones have 0.15 to 0.4 of it, and some lie between.", "The hybrid's gaps of these glasses can miss those of real films by about 2 eV either way. Silica's is 9.9 eV against a measured 8.9 (Afanas'ev and Stesmans, 2000), and MgO's barriers on GaN are 2.3 eV for holes and 0.1 for electrons, against a measured 1.2 and 2.8 (Supardan and colleagues, 2019)."], "against_photoemission": "This very pair wasn't compared. In the check's ZnO on GaN, the barrier for holes is 0.71 eV below one group's measured value. This design may miss by another amount.", "quench_ps": 14.7, "partly_crystallised": false, "strongest_bragg_peak_of_the_cations": 0.228, "barriers_ev": {"electrons": 1.353, "holes": 0.724}, "r2scan_gap_at_one_k_point_ev": 1.993, "largest_force_left_ev_angstrom": 0.114, "structure_from_learned_potential": {"lattice_angstrom": [[9.567, 5.524, 0.0], [-9.567, 5.524, 0.0], [0.0, 0.0, 45.869]], "sites_fractional": [["Ga", 0.0045, 0.4985, 0.6123], ["Ga", 0.1723, 0.8356, 0.6116], ["Ga", 0.0048, 0.0033, 0.6108], ["Ga", 0.1673, 0.3333, 0.612], ["Ga", 0.3373, 0.6696, 0.6119], ["Ga", 0.3372, 0.1696, 0.6119], ["Ga", 0.5008, 0.5015, 0.6108], ["Ga", 0.6708, 0.8335, 0.6082], ["Ga", 0.5008, 0.9984, 0.6065], ["Ga", 0.6699, 0.3354, 0.6117], ["Ga", 0.8449, 0.669, 0.6138], ["Ga", 0.8324, 0.1644, 0.6116], ["N", 0.1694, 0.6665, 0.5982], ["N", 0.3335, 0.0026, 0.5966], ["N", 0.1712, 0.1702, 0.5973], ["N", 0.3338, 0.5012, 0.598], ["N", 0.503, 0.8304, 0.5956], ["N", 0.5047, 0.3368, 0.5979], ["N", 0.6743, 0.6648, 0.5983], ["N", 0.8364, 0.0006, 0.5968], ["N", 0.6689, 0.17, 0.5969], ["N", 0.838, 0.5003, 0.5986], ["N", 0.0051, 0.8353, 0.598], ["N", 0.0002, 0.3312, 0.5978], ["Ga", 0.1669, 0.6665, 0.5554], ["Ga", 0.3321, 0.0004, 0.5545], ["Ga", 0.1674, 0.1674, 0.5551], ["Ga", 0.3329, 0.5, 0.5552], ["Ga", 0.4998, 0.8319, 0.5538], ["Ga", 0.5005, 0.3334, 0.5552], ["Ga", 0.6683, 0.6657, 0.5552], ["Ga", 0.8343, 0.0008, 0.5546], ["Ga", 0.668, 0.1682, 0.5546], ["Ga", 0.8341, 0.5003, 0.5557], ["Ga", 0.0004, 0.8333, 0.5554], ["Ga", 0.0001, 0.3331, 0.5553], ["N", 0.0, 0.5, 0.5411], ["N", 0.1667, 0.8333, 0.5411], ["N", 0.0, 0.0, 0.5411], ["N", 0.1667, 0.3333, 0.5411], ["N", 0.3333, 0.6667, 0.5411], ["N", 0.3333, 0.1667, 0.5411], ["N", 0.5, 0.5, 0.5411], ["N", 0.6667, 0.8333, 0.5411], ["N", 0.5, 0.0, 0.5411], ["N", 0.6667, 0.3333, 0.5411], ["N", 0.8333, 0.6667, 0.5411], ["N", 0.8333, 0.1667, 0.5411], ["Ga", 0.0, 0.5, 0.4984], ["Ga", 0.1667, 0.8333, 0.4984], ["Ga", 0.0, 0.0, 0.4984], ["Ga", 0.1667, 0.3333, 0.4984], ["Ga", 0.3333, 0.6667, 0.4984], ["Ga", 0.3333, 0.1667, 0.4984], ["Ga", 0.5, 0.5, 0.4984], ["Ga", 0.6667, 0.8333, 0.4984], ["Ga", 0.5, 0.0, 0.4984], ["Ga", 0.6667, 0.3333, 0.4984], ["Ga", 0.8333, 0.6667, 0.4984], ["Ga", 0.8333, 0.1667, 0.4984], ["N", 0.1667, 0.6667, 0.4845], ["N", 0.3333, 1.0, 0.4845], ["N", 0.1667, 0.1667, 0.4845], ["N", 0.3333, 0.5, 0.4845], ["N", 0.5, 0.8333, 0.4845], ["N", 0.5, 0.3333, 0.4845], ["N", 0.6667, 0.6667, 0.4845], ["N", 0.8333, 1.0, 0.4845], ["N", 0.6667, 0.1667, 0.4845], ["N", 0.8333, 0.5, 0.4845], ["N", 0.0, 0.8333, 0.4845], ["N", 1.0, 0.3333, 0.4845], ["Ga", 0.1667, 0.6667, 0.4418], ["Ga", 0.3333, 1.0, 0.4418], ["Ga", 0.1667, 0.1667, 0.4418], ["Ga", 0.3333, 0.5, 0.4418], ["Ga", 0.5, 0.8333, 0.4418], ["Ga", 0.5, 0.3333, 0.4418], ["Ga", 0.6667, 0.6667, 0.4418], ["Ga", 0.8333, 1.0, 0.4418], ["Ga", 0.6667, 0.1667, 0.4418], ["Ga", 0.8333, 0.5, 0.4418], ["Ga", 0.0, 0.8333, 0.4418], ["Ga", 1.0, 0.3333, 0.4418], ["N", 0.0, 0.5, 0.4279], ["N", 0.1667, 0.8333, 0.4279], ["N", 0.0, 0.0, 0.4279], ["N", 0.1667, 0.3333, 0.4279], ["N", 0.3333, 0.6667, 0.4279], ["N", 0.3333, 0.1667, 0.4279], ["N", 0.5, 0.5, 0.4279], ["N", 0.6667, 0.8333, 0.4279], ["N", 0.5, 0.0, 0.4279], ["N", 0.6667, 0.3333, 0.4279], ["N", 0.8333, 0.6667, 0.4279], ["N", 0.8333, 0.1667, 0.4279], ["Ga", 0.0, 0.5, 0.3852], ["Ga", 0.1667, 0.8333, 0.3852], ["Ga", 0.0, 0.0, 0.3852], ["Ga", 0.1667, 0.3333, 0.3852], ["Ga", 0.3333, 0.6667, 0.3852], ["Ga", 0.3333, 0.1667, 0.3852], ["Ga", 0.5, 0.5, 0.3852], ["Ga", 0.6667, 0.8333, 0.3852], ["Ga", 0.5, 0.0, 0.3852], ["Ga", 0.6667, 0.3333, 0.3852], ["Ga", 0.8333, 0.6667, 0.3852], ["Ga", 0.8333, 0.1667, 0.3852], ["N", 0.1667, 0.6667, 0.3712], ["N", 0.3333, 1.0, 0.3712], ["N", 0.1667, 0.1667, 0.3712], ["N", 0.3333, 0.5, 0.3712], ["N", 0.5, 0.8333, 0.3712], ["N", 0.5, 0.3333, 0.3712], ["N", 0.6667, 0.6667, 0.3712], ["N", 0.8333, 1.0, 0.3712], ["N", 0.6667, 0.1667, 0.3712], ["N", 0.8333, 0.5, 0.3712], ["N", 0.0, 0.8333, 0.3712], ["N", 1.0, 0.3333, 0.3712], ["H", 0.3333, 1.0, 0.349], ["H", 0.1667, 0.1667, 0.349], ["H", 0.3333, 0.5, 0.349], ["H", 0.5, 0.8333, 0.349], ["H", 0.6667, 0.6667, 0.349], ["H", 0.6667, 0.1667, 0.349], ["H", 0.8333, 0.5, 0.349], ["H", 0.0, 0.8333, 0.349], ["H", 1.0, 0.3333, 0.349], ["Ga", 0.9951, 0.497, 0.0005], ["Ga", 0.1638, 0.8318, 0.9986], ["Ga", 0.9956, 0.9943, 0.9993], ["Ga", 0.1671, 0.3339, 0.0004], ["Ga", 0.329, 0.6658, 0.0012], ["Ga", 0.3325, 0.166, 0.0012], ["Ga", 0.4991, 0.497, 0.9991], ["Ga", 0.6621, 0.8308, 0.004], ["Ga", 0.4957, 0.9996, 0.0015], ["Ga", 0.6623, 0.329, 0.0004], ["Ga", 0.8305, 0.6641, 0.9993], ["Ga", 0.8303, 0.166, 0.9998], ["N", 0.1603, 0.6647, 0.0139], ["N", 0.3278, 0.9974, 0.0144], ["N", 0.1622, 0.1627, 0.0131], ["N", 0.3346, 0.5014, 0.0138], ["N", 0.4958, 0.8328, 0.0148], ["N", 0.4979, 0.3316, 0.0145], ["N", 0.6633, 0.663, 0.0143], ["N", 0.833, 0.0003, 0.0139], ["N", 0.6643, 0.1647, 0.0148], ["N", 0.8278, 0.4974, 0.0138], ["N", 0.9976, 0.8297, 0.0135], ["N", 0.9991, 0.3311, 0.0136], ["Ga", 0.1655, 0.6668, 0.0565], ["Ga", 0.3322, 0.9993, 0.0568], ["Ga", 0.1659, 0.1658, 0.0563], ["Ga", 0.3342, 0.5005, 0.0565], ["Ga", 0.4991, 0.8334, 0.0573], ["Ga", 0.5001, 0.3334, 0.0568], ["Ga", 0.6662, 0.665, 0.0568], ["Ga", 0.8345, 0.0011, 0.0567], ["Ga", 0.6666, 0.1667, 0.0569], ["Ga", 0.8325, 0.4999, 0.0564], ["Ga", 0.0, 0.8327, 0.0562], ["Ga", 0.0, 0.3331, 0.0564], ["N", 0.0, 0.5, 0.0706], ["N", 0.1667, 0.8333, 0.0706], ["N", 0.0, 0.0, 0.0706], ["N", 0.1667, 0.3333, 0.0706], ["N", 0.3333, 0.6667, 0.0706], ["N", 0.3333, 0.1667, 0.0706], ["N", 0.5, 0.5, 0.0706], ["N", 0.6667, 0.8333, 0.0706], ["N", 0.5, 0.0, 0.0706], ["N", 0.6667, 0.3333, 0.0706], ["N", 0.8333, 0.6667, 0.0706], ["N", 0.8333, 0.1667, 0.0706], ["Ga", 0.0, 0.5, 0.1132], ["Ga", 0.1667, 0.8333, 0.1132], ["Ga", 0.0, 0.0, 0.1132], ["Ga", 0.1667, 0.3333, 0.1132], ["Ga", 0.3333, 0.6667, 0.1132], ["Ga", 0.3333, 0.1667, 0.1132], ["Ga", 0.5, 0.5, 0.1132], ["Ga", 0.6667, 0.8333, 0.1132], ["Ga", 0.5, 0.0, 0.1132], ["Ga", 0.6667, 0.3333, 0.1132], ["Ga", 0.8333, 0.6667, 0.1132], ["Ga", 0.8333, 0.1667, 0.1132], ["N", 0.1667, 0.6667, 0.1272], ["N", 0.3333, 1.0, 0.1272], ["N", 0.1667, 0.1667, 0.1272], ["N", 0.3333, 0.5, 0.1272], ["N", 0.5, 0.8333, 0.1272], ["N", 0.5, 0.3333, 0.1272], ["N", 0.6667, 0.6667, 0.1272], ["N", 0.8333, 1.0, 0.1272], ["N", 0.6667, 0.1667, 0.1272], ["N", 0.8333, 0.5, 0.1272], ["N", 0.0, 0.8333, 0.1272], ["N", 1.0, 0.3333, 0.1272], ["Ga", 0.1667, 0.6667, 0.1699], ["Ga", 0.3333, 1.0, 0.1699], ["Ga", 0.1667, 0.1667, 0.1699], ["Ga", 0.3333, 0.5, 0.1699], ["Ga", 0.5, 0.8333, 0.1699], ["Ga", 0.5, 0.3333, 0.1699], ["Ga", 0.6667, 0.6667, 0.1699], ["Ga", 0.8333, 1.0, 0.1699], ["Ga", 0.6667, 0.1667, 0.1699], ["Ga", 0.8333, 0.5, 0.1699], ["Ga", 0.0, 0.8333, 0.1699], ["Ga", 1.0, 0.3333, 0.1699], ["N", 0.0, 0.5, 0.1838], ["N", 0.1667, 0.8333, 0.1838], ["N", 0.0, 0.0, 0.1838], ["N", 0.1667, 0.3333, 0.1838], ["N", 0.3333, 0.6667, 0.1838], ["N", 0.3333, 0.1667, 0.1838], ["N", 0.5, 0.5, 0.1838], ["N", 0.6667, 0.8333, 0.1838], ["N", 0.5, 0.0, 0.1838], ["N", 0.6667, 0.3333, 0.1838], ["N", 0.8333, 0.6667, 0.1838], ["N", 0.8333, 0.1667, 0.1838], ["Ga", 0.0, 0.5, 0.2265], ["Ga", 0.1667, 0.8333, 0.2265], ["Ga", 0.0, 0.0, 0.2265], ["Ga", 0.1667, 0.3333, 0.2265], ["Ga", 0.3333, 0.6667, 0.2265], ["Ga", 0.3333, 0.1667, 0.2265], ["Ga", 0.5, 0.5, 0.2265], ["Ga", 0.6667, 0.8333, 0.2265], ["Ga", 0.5, 0.0, 0.2265], ["Ga", 0.6667, 0.3333, 0.2265], ["Ga", 0.8333, 0.6667, 0.2265], ["Ga", 0.8333, 0.1667, 0.2265], ["N", 0.1667, 0.6667, 0.2404], ["N", 0.3333, 1.0, 0.2404], ["N", 0.1667, 0.1667, 0.2404], ["N", 0.3333, 0.5, 0.2404], ["N", 0.5, 0.8333, 0.2404], ["N", 0.5, 0.3333, 0.2404], ["N", 0.6667, 0.6667, 0.2404], ["N", 0.8333, 1.0, 0.2404], ["N", 0.6667, 0.1667, 0.2404], ["N", 0.8333, 0.5, 0.2404], ["N", 0.0, 0.8333, 0.2404], ["N", 1.0, 0.3333, 0.2404], ["H", 0.3333, 1.0, 0.2627], ["H", 0.1667, 0.1667, 0.2627], ["H", 0.3333, 0.5, 0.2627], ["H", 0.5, 0.8333, 0.2627], ["H", 0.6667, 0.6667, 0.2627], ["H", 0.6667, 0.1667, 0.2627], ["H", 0.8333, 0.5, 0.2627], ["H", 0.0, 0.8333, 0.2627], ["H", 1.0, 0.3333, 0.2627], ["O", 0.3211, 0.8092, 0.8027], ["O", 0.5507, 0.4188, 0.7734], ["Ta", 0.4927, 0.1612, 0.934], ["O", 0.6252, 0.6475, 0.7018], ["Zn", 0.8319, 0.1478, 0.7161], ["O", 0.6467, 0.3046, 0.9598], ["O", 0.4847, 0.0501, 0.6947], ["Ta", 0.7209, 0.8166, 0.7972], ["O", 0.3583, 0.5001, 0.9095], ["O", 0.1948, 0.5188, 0.7055], ["Zn", 0.1685, 0.157, 0.6702], ["O", 0.1241, 0.614, 0.7592], ["O", 0.0972, 0.7907, 0.8513], ["Zn", 0.676, 0.5104, 0.9331], ["Zn", 0.6001, 0.1707, 0.8379], ["Ta", 0.7399, 0.2249, 0.7765], ["O", 0.7789, 0.621, 0.7429], ["O", 0.1924, 0.1798, 0.9158], ["O", 0.7008, 0.0842, 0.7495], ["Ta", 0.2666, 0.5545, 0.7511], ["O", 0.0067, 0.0132, 0.6504], ["Ta", 0.8452, 0.3332, 0.9346], ["O", 0.7666, 0.2021, 0.859], ["O", 0.324, 0.5491, 0.79], ["O", 0.2434, 0.1665, 0.7096], ["O", 0.0126, 0.4836, 0.6527], ["O", 0.642, 0.1512, 0.9143], ["Zn", 0.5203, 0.6969, 0.8976], ["O", 0.9767, 0.3387, 0.9101], ["O", 0.2209, 0.8212, 0.7037], ["O", 0.9798, 0.9595, 0.9584], ["O", 0.3479, 0.9959, 0.915], ["O", 0.3807, 0.0198, 0.7516], ["O", 0.1577, 0.3342, 0.6525], ["Zn", 0.3918, 0.1572, 0.7829], ["O", 0.2723, 0.136, 0.8578], ["O", 0.9512, 0.5984, 0.7073], ["O", 0.8729, 0.3187, 0.697], ["O", 0.9528, 0.1118, 0.8579], ["O", 0.6252, 0.3612, 0.8475], ["Zn", 0.3914, 0.1271, 0.7174], ["O", 0.448, 0.9946, 0.8502], ["Ta", 0.0362, 0.7592, 0.6841], ["Ta", 0.2646, 0.8386, 0.768], ["O", 0.1948, 0.8327, 0.6519], ["O", 0.3433, 0.1945, 0.6514], ["O", 0.2344, 0.9817, 0.7988], ["Ta", 0.3324, 0.3516, 0.9344], ["O", 0.8122, 0.6715, 0.9593], ["Zn", 0.1438, 0.6546, 0.8612], ["O", 0.3432, 0.1732, 0.9601], ["Ta", 0.3025, 0.8038, 0.934], ["O", 0.6801, 0.6775, 0.9128], ["Zn", 0.1337, 0.164, 0.8747], ["Zn", 0.5271, 0.976, 0.8853], ["O", 0.9106, 0.8784, 0.808], ["Ta", 0.7959, 0.8268, 0.9391], ["Zn", 0.1646, 0.018, 0.9403], ["Zn", 0.8376, 0.4592, 0.6758], ["O", 0.6819, 0.792, 0.7566], ["O", 0.5, 0.4685, 0.9589], ["Ta", 0.5764, 0.5044, 0.7376], ["O", 0.1021, 0.3351, 0.8136], ["Ta", 0.932, 0.601, 0.7577], ["O", 0.2648, 0.2116, 0.768], ["Zn", 0.443, 0.2937, 0.8667], ["O", 0.7584, 0.9561, 0.7057], ["Ta", 0.0632, 0.3845, 0.6819], ["Zn", 0.6552, 0.9962, 0.9409], ["Zn", 0.4622, 0.8315, 0.8317], ["Zn", 0.966, 0.7439, 0.8229], ["Zn", 0.8399, 0.8594, 0.7276], ["O", 0.6657, 0.8375, 0.9633], ["O", 0.8061, 0.1406, 0.6511], ["O", 0.6368, 0.65, 0.8152], ["Zn", 0.6473, 0.1494, 0.6672], ["O", 0.9811, 0.8691, 0.7014], ["O", 0.9845, 0.0315, 0.7522], ["O", 0.4785, 0.3054, 0.9117], ["O", 0.3818, 0.7647, 0.749], ["Zn", 0.0736, 0.9746, 0.7824], ["O", 0.3088, 0.6366, 0.8481], ["Ta", 0.1405, 0.1994, 0.7399], ["O", 0.4937, 0.5145, 0.6519], ["O", 0.4821, 0.0036, 0.9614], ["Zn", 0.1686, 0.4743, 0.9014], ["O", 0.5884, 0.8424, 0.8672], ["O", 0.2053, 0.3491, 0.9612], ["O", 0.9793, 0.4649, 0.8539], ["O", 0.1552, 0.3672, 0.8653], ["O", 0.3674, 0.6948, 0.652], ["O", 0.1267, 0.3571, 0.7519], ["O", 0.5775, 0.1958, 0.7955], ["O", 0.8045, 0.9613, 0.9131], ["Zn", 0.7762, 0.9808, 0.8715], ["O", 0.4908, 0.9816, 0.6456], ["Ta", 0.5355, 0.6863, 0.6729], ["O", 0.5382, 0.3562, 0.712], ["Zn", 0.8439, 0.9968, 0.668], ["O", 0.4093, 0.418, 0.8376], ["O", 0.8078, 0.1666, 0.9597], ["O", 0.6664, 0.3346, 0.6535], ["O", 0.1776, 0.8507, 0.9575], ["O", 0.0666, 0.8027, 0.76], ["Zn", 0.5868, 0.457, 0.8151], ["Ta", 0.2785, 0.4707, 0.8291], ["Ta", 0.3709, 0.8667, 0.677], ["O", 0.6758, 0.8174, 0.6491], ["O", 0.8962, 0.6673, 0.6528], ["O", 0.3107, 0.6886, 0.9621], ["O", 0.4858, 0.8461, 0.9184], ["O", 0.6418, 0.9186, 0.8094], ["O", 0.4801, 0.798, 0.6972], ["O", 0.8521, 0.23, 0.8058], ["Ta", 0.9611, 0.2839, 0.8443], ["O", 0.4118, 0.5215, 0.7361], ["O", 0.9586, 0.4672, 0.9613], ["Zn", 0.7921, 0.4037, 0.8706], ["O", 0.7867, 0.4432, 0.9113], ["Zn", 0.5009, 0.3476, 0.6698], ["Zn", 0.2587, 0.9705, 0.8418], ["Zn", 0.582, 0.88, 0.7358], ["O", 0.885, 0.5931, 0.7965], ["O", 0.0367, 0.2133, 0.7022], ["O", 0.1977, 0.6707, 0.9053], ["O", 0.8314, 0.3919, 0.756]]}, "structure_after_r2scan": {"lattice_angstrom": [[9.567, 5.524, 0.0], [-9.567, 5.524, 0.0], [0.0, 0.0, 45.869]], "sites_fractional": [["Ga", 0.0026, 0.4978, 0.6122], ["Ga", 0.1723, 0.8359, 0.6119], ["Ga", 0.0041, 0.0025, 0.6113], ["Ga", 0.1663, 0.333, 0.6124], ["Ga", 0.3366, 0.6698, 0.6119], ["Ga", 0.3371, 0.1701, 0.6122], ["Ga", 0.5009, 0.5023, 0.6111], ["Ga", 0.6708, 0.8342, 0.6086], ["Ga", 0.5025, 0.9999, 0.608], ["Ga", 0.6695, 0.3359, 0.6121], ["Ga", 0.8449, 0.6694, 0.6137], ["Ga", 0.8343, 0.1648, 0.6121], ["N", 0.1685, 0.6665, 0.5983], ["N", 0.335, 0.003, 0.5971], ["N", 0.1705, 0.17, 0.5976], ["N", 0.3333, 0.501, 0.5982], ["N", 0.5031, 0.8318, 0.596], ["N", 0.5043, 0.3375, 0.598], ["N", 0.6741, 0.6658, 0.5984], ["N", 0.8365, 0.0005, 0.5969], ["N", 0.6703, 0.1706, 0.5974], ["N", 0.8372, 0.5006, 0.5984], ["N", 0.0057, 0.8356, 0.598], ["N", 0.0008, 0.3318, 0.5976], ["Ga", 0.1667, 0.6665, 0.5555], ["Ga", 0.3326, 0.0005, 0.5549], ["Ga", 0.1673, 0.1674, 0.5554], ["Ga", 0.3327, 0.4998, 0.5554], ["Ga", 0.4999, 0.8325, 0.5542], ["Ga", 0.5006, 0.3336, 0.5554], ["Ga", 0.6683, 0.6659, 0.5554], ["Ga", 0.8343, 0.0009, 0.5548], ["Ga", 0.6681, 0.1682, 0.555], ["Ga", 0.8339, 0.5002, 0.5557], ["Ga", 0.0006, 0.8335, 0.5555], ["Ga", 0.0002, 0.3331, 0.5554], ["N", 0.0, 0.5, 0.5411], ["N", 0.1667, 0.8333, 0.5411], ["N", 0.0, 0.0, 0.5411], ["N", 0.1667, 0.3333, 0.5411], ["N", 0.3333, 0.6667, 0.5411], ["N", 0.3333, 0.1667, 0.5411], ["N", 0.5, 0.5, 0.5411], ["N", 0.6667, 0.8333, 0.5411], ["N", 0.5, 0.0, 0.5411], ["N", 0.6667, 0.3333, 0.5411], ["N", 0.8333, 0.6667, 0.5411], ["N", 0.8333, 0.1667, 0.5411], ["Ga", 0.0, 0.5, 0.4984], ["Ga", 0.1667, 0.8333, 0.4984], ["Ga", 0.0, 0.0, 0.4984], ["Ga", 0.1667, 0.3333, 0.4984], ["Ga", 0.3333, 0.6667, 0.4984], ["Ga", 0.3333, 0.1667, 0.4984], ["Ga", 0.5, 0.5, 0.4984], ["Ga", 0.6667, 0.8333, 0.4984], ["Ga", 0.5, 0.0, 0.4984], ["Ga", 0.6667, 0.3333, 0.4984], ["Ga", 0.8333, 0.6667, 0.4984], ["Ga", 0.8333, 0.1667, 0.4984], ["N", 0.1667, 0.6667, 0.4845], ["N", 0.3333, 1.0, 0.4845], ["N", 0.1667, 0.1667, 0.4845], ["N", 0.3333, 0.5, 0.4845], ["N", 0.5, 0.8333, 0.4845], ["N", 0.5, 0.3333, 0.4845], ["N", 0.6667, 0.6667, 0.4845], ["N", 0.8333, 1.0, 0.4845], ["N", 0.6667, 0.1667, 0.4845], ["N", 0.8333, 0.5, 0.4845], ["N", 0.0, 0.8333, 0.4845], ["N", 1.0, 0.3333, 0.4845], ["Ga", 0.1667, 0.6667, 0.4418], ["Ga", 0.3333, 1.0, 0.4418], ["Ga", 0.1667, 0.1667, 0.4418], ["Ga", 0.3333, 0.5, 0.4418], ["Ga", 0.5, 0.8333, 0.4418], ["Ga", 0.5, 0.3333, 0.4418], ["Ga", 0.6667, 0.6667, 0.4418], ["Ga", 0.8333, 1.0, 0.4418], ["Ga", 0.6667, 0.1667, 0.4418], ["Ga", 0.8333, 0.5, 0.4418], ["Ga", 0.0, 0.8333, 0.4418], ["Ga", 1.0, 0.3333, 0.4418], ["N", 0.0, 0.5, 0.4279], ["N", 0.1667, 0.8333, 0.4279], ["N", 0.0, 0.0, 0.4279], ["N", 0.1667, 0.3333, 0.4279], ["N", 0.3333, 0.6667, 0.4279], ["N", 0.3333, 0.1667, 0.4279], ["N", 0.5, 0.5, 0.4279], ["N", 0.6667, 0.8333, 0.4279], ["N", 0.5, 0.0, 0.4279], ["N", 0.6667, 0.3333, 0.4279], ["N", 0.8333, 0.6667, 0.4279], ["N", 0.8333, 0.1667, 0.4279], ["Ga", 0.0, 0.5, 0.3852], ["Ga", 0.1667, 0.8333, 0.3852], ["Ga", 0.0, 0.0, 0.3852], ["Ga", 0.1667, 0.3333, 0.3852], ["Ga", 0.3333, 0.6667, 0.3852], ["Ga", 0.3333, 0.1667, 0.3852], ["Ga", 0.5, 0.5, 0.3852], ["Ga", 0.6667, 0.8333, 0.3852], ["Ga", 0.5, 0.0, 0.3852], ["Ga", 0.6667, 0.3333, 0.3852], ["Ga", 0.8333, 0.6667, 0.3852], ["Ga", 0.8333, 0.1667, 0.3852], ["N", 0.1667, 0.6667, 0.3712], ["N", 0.3333, 1.0, 0.3712], ["N", 0.1667, 0.1667, 0.3712], ["N", 0.3333, 0.5, 0.3712], ["N", 0.5, 0.8333, 0.3712], ["N", 0.5, 0.3333, 0.3712], ["N", 0.6667, 0.6667, 0.3712], ["N", 0.8333, 1.0, 0.3712], ["N", 0.6667, 0.1667, 0.3712], ["N", 0.8333, 0.5, 0.3712], ["N", 0.0, 0.8333, 0.3712], ["N", 1.0, 0.3333, 0.3712], ["H", 0.3333, 1.0, 0.349], ["H", 0.1667, 0.1667, 0.349], ["H", 0.3333, 0.5, 0.349], ["H", 0.5, 0.8333, 0.349], ["H", 0.6667, 0.6667, 0.349], ["H", 0.6667, 0.1667, 0.349], ["H", 0.8333, 0.5, 0.349], ["H", 0.0, 0.8333, 0.349], ["H", 1.0, 0.3333, 0.349], ["Ga", 0.9942, 0.4966, 0.0003], ["Ga", 0.163, 0.8317, 0.9984], ["Ga", 0.9971, 0.9963, 0.0], ["Ga", 0.1663, 0.3345, 0.001], ["Ga", 0.329, 0.667, 0.0003], ["Ga", 0.3314, 0.1664, 0.0011], ["Ga", 0.4976, 0.4969, 0.9995], ["Ga", 0.6665, 0.8348, 0.0007], ["Ga", 0.4942, 0.0011, 0.002], ["Ga", 0.6608, 0.3292, 0.0003], ["Ga", 0.8324, 0.6646, 1.0], ["Ga", 0.8295, 0.166, 0.9996], ["N", 0.1604, 0.6645, 0.0137], ["N", 0.3264, 0.9976, 0.0148], ["N", 0.1631, 0.1648, 0.0138], ["N", 0.3343, 0.5032, 0.014], ["N", 0.4991, 0.834, 0.0136], ["N", 0.4973, 0.3322, 0.0148], ["N", 0.6643, 0.6661, 0.0131], ["N", 0.8329, 0.0013, 0.0139], ["N", 0.664, 0.1656, 0.0148], ["N", 0.8272, 0.4971, 0.014], ["N", 0.998, 0.8301, 0.0141], ["N", 0.9978, 0.3311, 0.0138], ["Ga", 0.1655, 0.6668, 0.0563], ["Ga", 0.3317, 0.9994, 0.0569], ["Ga", 0.1661, 0.1661, 0.0565], ["Ga", 0.3341, 0.5008, 0.0564], ["Ga", 0.5001, 0.8333, 0.0565], ["Ga", 0.5, 0.3333, 0.0568], ["Ga", 0.6663, 0.6663, 0.0562], ["Ga", 0.8337, 0.0008, 0.0565], ["Ga", 0.6668, 0.167, 0.0569], ["Ga", 0.8323, 0.4997, 0.0565], ["Ga", 0.0003, 0.8327, 0.0564], ["Ga", 0.9996, 0.3329, 0.0564], ["N", 0.0, 0.5, 0.0706], ["N", 0.1667, 0.8333, 0.0706], ["N", 0.0, 0.0, 0.0706], ["N", 0.1667, 0.3333, 0.0706], ["N", 0.3333, 0.6667, 0.0706], ["N", 0.3333, 0.1667, 0.0706], ["N", 0.5, 0.5, 0.0706], ["N", 0.6667, 0.8333, 0.0706], ["N", 0.5, 0.0, 0.0706], ["N", 0.6667, 0.3333, 0.0706], ["N", 0.8333, 0.6667, 0.0706], ["N", 0.8333, 0.1667, 0.0706], ["Ga", 0.0, 0.5, 0.1132], ["Ga", 0.1667, 0.8333, 0.1132], ["Ga", 0.0, 0.0, 0.1132], ["Ga", 0.1667, 0.3333, 0.1132], ["Ga", 0.3333, 0.6667, 0.1132], ["Ga", 0.3333, 0.1667, 0.1132], ["Ga", 0.5, 0.5, 0.1132], ["Ga", 0.6667, 0.8333, 0.1132], ["Ga", 0.5, 0.0, 0.1132], ["Ga", 0.6667, 0.3333, 0.1132], ["Ga", 0.8333, 0.6667, 0.1132], ["Ga", 0.8333, 0.1667, 0.1132], ["N", 0.1667, 0.6667, 0.1272], ["N", 0.3333, 1.0, 0.1272], ["N", 0.1667, 0.1667, 0.1272], ["N", 0.3333, 0.5, 0.1272], ["N", 0.5, 0.8333, 0.1272], ["N", 0.5, 0.3333, 0.1272], ["N", 0.6667, 0.6667, 0.1272], ["N", 0.8333, 1.0, 0.1272], ["N", 0.6667, 0.1667, 0.1272], ["N", 0.8333, 0.5, 0.1272], ["N", 0.0, 0.8333, 0.1272], ["N", 1.0, 0.3333, 0.1272], ["Ga", 0.1667, 0.6667, 0.1699], ["Ga", 0.3333, 1.0, 0.1699], ["Ga", 0.1667, 0.1667, 0.1699], ["Ga", 0.3333, 0.5, 0.1699], ["Ga", 0.5, 0.8333, 0.1699], ["Ga", 0.5, 0.3333, 0.1699], ["Ga", 0.6667, 0.6667, 0.1699], ["Ga", 0.8333, 1.0, 0.1699], ["Ga", 0.6667, 0.1667, 0.1699], ["Ga", 0.8333, 0.5, 0.1699], ["Ga", 0.0, 0.8333, 0.1699], ["Ga", 1.0, 0.3333, 0.1699], ["N", 0.0, 0.5, 0.1838], ["N", 0.1667, 0.8333, 0.1838], ["N", 0.0, 0.0, 0.1838], ["N", 0.1667, 0.3333, 0.1838], ["N", 0.3333, 0.6667, 0.1838], ["N", 0.3333, 0.1667, 0.1838], ["N", 0.5, 0.5, 0.1838], ["N", 0.6667, 0.8333, 0.1838], ["N", 0.5, 0.0, 0.1838], ["N", 0.6667, 0.3333, 0.1838], ["N", 0.8333, 0.6667, 0.1838], ["N", 0.8333, 0.1667, 0.1838], ["Ga", 0.0, 0.5, 0.2265], ["Ga", 0.1667, 0.8333, 0.2265], ["Ga", 0.0, 0.0, 0.2265], ["Ga", 0.1667, 0.3333, 0.2265], ["Ga", 0.3333, 0.6667, 0.2265], ["Ga", 0.3333, 0.1667, 0.2265], ["Ga", 0.5, 0.5, 0.2265], ["Ga", 0.6667, 0.8333, 0.2265], ["Ga", 0.5, 0.0, 0.2265], ["Ga", 0.6667, 0.3333, 0.2265], ["Ga", 0.8333, 0.6667, 0.2265], ["Ga", 0.8333, 0.1667, 0.2265], ["N", 0.1667, 0.6667, 0.2404], ["N", 0.3333, 1.0, 0.2404], ["N", 0.1667, 0.1667, 0.2404], ["N", 0.3333, 0.5, 0.2404], ["N", 0.5, 0.8333, 0.2404], ["N", 0.5, 0.3333, 0.2404], ["N", 0.6667, 0.6667, 0.2404], ["N", 0.8333, 1.0, 0.2404], ["N", 0.6667, 0.1667, 0.2404], ["N", 0.8333, 0.5, 0.2404], ["N", 0.0, 0.8333, 0.2404], ["N", 1.0, 0.3333, 0.2404], ["H", 0.3333, 1.0, 0.2627], ["H", 0.1667, 0.1667, 0.2627], ["H", 0.3333, 0.5, 0.2627], ["H", 0.5, 0.8333, 0.2627], ["H", 0.6667, 0.6667, 0.2627], ["H", 0.6667, 0.1667, 0.2627], ["H", 0.8333, 0.5, 0.2627], ["H", 0.0, 0.8333, 0.2627], ["H", 1.0, 0.3333, 0.2627], ["O", 0.2978, 0.8017, 0.8019], ["O", 0.5484, 0.4381, 0.7739], ["Ta", 0.4818, 0.1583, 0.9338], ["O", 0.617, 0.6533, 0.7025], ["Zn", 0.8191, 0.1398, 0.7188], ["O", 0.6408, 0.3058, 0.9599], ["O", 0.4815, 0.057, 0.6959], ["Ta", 0.6985, 0.8053, 0.7995], ["O", 0.3501, 0.501, 0.9101], ["O", 0.167, 0.5006, 0.7056], ["Zn", 0.1675, 0.1556, 0.67], ["O", 0.1076, 0.6062, 0.7585], ["O", 0.0856, 0.7844, 0.853], ["Zn", 0.6593, 0.4957, 0.933], ["Zn", 0.5787, 0.1691, 0.8379], ["Ta", 0.7216, 0.2197, 0.7773], ["O", 0.775, 0.6261, 0.7414], ["O", 0.1881, 0.1859, 0.9161], ["O", 0.686, 0.0755, 0.7515], ["Ta", 0.2471, 0.5436, 0.7502], ["O", 0.0057, 0.0077, 0.651], ["Ta", 0.8362, 0.3293, 0.9346], ["O", 0.7454, 0.1957, 0.8604], ["O", 0.3044, 0.542, 0.7894], ["O", 0.2341, 0.1657, 0.7097], ["O", 0.9998, 0.4748, 0.6524], ["O", 0.6356, 0.1506, 0.9153], ["Zn", 0.5135, 0.6978, 0.9], ["O", 0.9662, 0.3313, 0.9102], ["O", 0.2184, 0.828, 0.7046], ["O", 0.9833, 0.961, 0.9605], ["O", 0.332, 0.996, 0.9164], ["O", 0.3657, 0.018, 0.7522], ["O", 0.1479, 0.3265, 0.653], ["Zn", 0.3692, 0.145, 0.7847], ["O", 0.2633, 0.1274, 0.8603], ["O", 0.9495, 0.6, 0.7071], ["O", 0.8443, 0.303, 0.6963], ["O", 0.9432, 0.1102, 0.8596], ["O", 0.6111, 0.3612, 0.8479], ["Zn", 0.3881, 0.135, 0.7185], ["O", 0.4441, 0.9864, 0.8522], ["Ta", 0.0347, 0.7627, 0.6844], ["Ta", 0.2504, 0.8326, 0.7665], ["O", 0.1967, 0.8373, 0.6522], ["O", 0.3427, 0.1953, 0.6516], ["O", 0.2136, 0.9764, 0.801], ["Ta", 0.3252, 0.3534, 0.9349], ["O", 0.8235, 0.6656, 0.9593], ["Zn", 0.1325, 0.6473, 0.8612], ["O", 0.3378, 0.1732, 0.9604], ["Ta", 0.297, 0.8024, 0.9328], ["O", 0.6617, 0.6665, 0.9162], ["Zn", 0.1264, 0.1633, 0.8751], ["Zn", 0.5877, 0.0037, 0.8808], ["O", 0.8887, 0.87, 0.8109], ["Ta", 0.8139, 0.8107, 0.9379], ["Zn", 0.1555, 0.0137, 0.9375], ["Zn", 0.8338, 0.467, 0.6757], ["O", 0.6589, 0.7707, 0.7587], ["O", 0.4938, 0.4671, 0.9596], ["Ta", 0.568, 0.5127, 0.7375], ["O", 0.0811, 0.3325, 0.8143], ["Ta", 0.9191, 0.5961, 0.7579], ["O", 0.2579, 0.2132, 0.768], ["Zn", 0.4295, 0.293, 0.867], ["O", 0.7509, 0.9489, 0.7076], ["Ta", 0.0395, 0.3663, 0.6812], ["Zn", 0.6333, 0.99, 0.9437], ["Zn", 0.4386, 0.8262, 0.8308], ["Zn", 0.9569, 0.7397, 0.824], ["Zn", 0.8263, 0.8443, 0.7288], ["O", 0.6923, 0.8593, 0.9594], ["O", 0.8214, 0.1478, 0.6518], ["O", 0.6134, 0.646, 0.8199], ["Zn", 0.6613, 0.161, 0.6697], ["O", 0.9738, 0.8671, 0.7019], ["O", 0.9734, 0.0224, 0.7535], ["O", 0.4738, 0.3079, 0.9122], ["O", 0.3656, 0.757, 0.7487], ["Zn", 0.0512, 0.9618, 0.7844], ["O", 0.3016, 0.6362, 0.8478], ["Ta", 0.1279, 0.1907, 0.7405], ["O", 0.4935, 0.5181, 0.6522], ["O", 0.4759, 0.0061, 0.9621], ["Zn", 0.1584, 0.4707, 0.9014], ["O", 0.6213, 0.8481, 0.8719], ["O", 0.1995, 0.3515, 0.9618], ["O", 0.9644, 0.4581, 0.8549], ["O", 0.1427, 0.366, 0.8654], ["O", 0.3662, 0.6972, 0.6519], ["O", 0.1101, 0.3463, 0.7526], ["O", 0.5599, 0.1967, 0.7957], ["O", 0.9136, 0.9019, 0.9046], ["Zn", 0.8134, 0.9301, 0.8733], ["O", 0.5024, 0.9907, 0.6472], ["Ta", 0.5303, 0.6901, 0.6724], ["O", 0.5298, 0.3602, 0.7128], ["Zn", 0.8467, 0.9958, 0.6705], ["O", 0.3849, 0.402, 0.8361], ["O", 0.7989, 0.1618, 0.9596], ["O", 0.6642, 0.3383, 0.6537], ["O", 0.1732, 0.8447, 0.9579], ["O", 0.0552, 0.7989, 0.7601], ["Zn", 0.5702, 0.4549, 0.8155], ["Ta", 0.2617, 0.4655, 0.8285], ["Ta", 0.3719, 0.8768, 0.678], ["O", 0.6747, 0.8221, 0.6496], ["O", 0.8958, 0.6691, 0.6527], ["O", 0.3138, 0.6922, 0.9613], ["O", 0.4807, 0.8536, 0.917], ["O", 0.6178, 0.9076, 0.8104], ["O", 0.4736, 0.8003, 0.6975], ["O", 0.8291, 0.2247, 0.8076], ["Ta", 0.9425, 0.2757, 0.8455], ["O", 0.3964, 0.5193, 0.7351], ["O", 0.9516, 0.4608, 0.9616], ["Zn", 0.7771, 0.4013, 0.8706], ["O", 0.7805, 0.4414, 0.9115], ["Zn", 0.4989, 0.3492, 0.6703], ["Zn", 0.2502, 0.9633, 0.8438], ["Zn", 0.5699, 0.8683, 0.737], ["O", 0.8722, 0.5931, 0.7965], ["O", 0.0167, 0.2016, 0.7033], ["O", 0.1886, 0.6651, 0.9053], ["O", 0.8148, 0.3868, 0.7567]]}, "definitions": "The barrier for holes is the channel's valence edge less the insulator's, and that for electrons is the insulator's conduction edge less the channel's. By our own rule, the glass's valence edge passes over one filled level for every 20 anions, which in oxides usually puts it 0.2 to 0.7 eV under the highest, and with nitrogen can put it further. Its conduction edge passes over up to as many empty levels that are spread over fewer than ten atoms.", "run_times": ["r²SCAN and HSE06 on the channel's crystal (4 atoms): 11 s on 16 vCPUs (Intel Xeon).", "melt, quench and vibrations of the glass with PET-MAD, 6 runs (117 atoms): 2,397 to 2,559 s each on 4 vCPUs (AMD EPYC).", "r²SCAN relaxation of the glass in the DFT code, 6 runs (117 atoms): 251 to 1,018 s each on 16 vCPUs (AMD EPYC, Intel Xeon).", "levels of the glass in the DFT code, once with HSE06 and twice with dielectric-dependent PBE0, 6 runs (117 atoms): 317 to 947 s each on 16 vCPUs (AMD EPYC, Intel Xeon).", "melt and quench of the insulator on the channel with PET-MAD, 10 runs (294 atoms): 1,583 to 2,956 s each on 16 vCPUs (AMD EPYC).", "r²SCAN relaxation of the stack in the DFT code, 10 runs (384 atoms): 412 to 1,268 s each on 16 vCPUs (AMD EPYC, Intel Xeon)."]}